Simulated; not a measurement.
{"formula": "CsGeVF6", "space_group": "P1", "property": "refractive index and optical absorption", "method": {"name": "r²SCAN+U by independent particles, moved to HSE06's gap, without excitons, local fields, phonons or spin–orbit coupling", "program": "dft", "known_error": "We have no test on magnets, and in our tests on 54 other crystals with direct gaps over 1.2 eV, it missed the refractive index measured below the gap by 3% on average."}, "notes": ["In a magnet one shift for all transitions is crude, and those within an ion's own shell, which colour many such crystals, are missing.", "The onsets share the error of HSE06's gap. In our tests on 44 magnetic insulators of 3d metals, HSE06 missed the measured gap, mostly an edge of absorption, by 0.7 eV on average, and was usually too wide.", "Coordinates of k are in the reciprocal axes of the conventional cell.", "The remaining notes are on the crystal's structure and ground state.", "In our tests on five chlorides and bromides, the gap in r²SCAN with a U was up to 1.5 eV too narrow. We have tested no fluoride, whose gap may be several eV too narrow.", "r²SCAN+U can choose the wrong magnetic order, or give one to a crystal that really has none."], "caution": "Some of these results are doubtful; see the notes after them.", "values": {"refractive_index_at_long_wavelengths": 1.51, "electronic_permittivity": 2.29, "refractive_index_at_589_nm": 1.53, "refractive_index_at_589_nm_by_polarisation": {"at 41° from c": 1.5, "at 59° from b": 1.53, "at 32° from b": 1.55}, "birefringence_at_long_wavelengths": 0.045, "birefringence_at_589_nm": 0.047, "abbe_number": 54, "onset_of_direct_absorption_at_1_per_μm_eV": 5.73, "onset_above_band_gap_eV": 1.95, "onset_of_direct_absorption_at_10_per_μm_eV": 7.21, "direct_absorption_at_589_nm_per_μm": 0, "efficiency_of_an_ideal_solar_cell_0.5_μm_thick_by_direct_absorption_percent": 0.0}, "structure": {"cell": {"a": 5.711, "b": 5.831, "c": 5.658, "alpha": 88.91, "beta": 89.66, "gamma": 63.67}, "sites": [["Cs", "1a", 0, 0, 0], ["Ge", "1a", 0.3347, 0.3593, 0.4641], ["V", "1a", 0.6655, 0.6329, 0.4296], ["F", "1a", 0.022, 0.5284, 0.2721], ["F", "1a", 0.3152, 0.6854, 0.5692], ["F", "1a", 0.5182, 0.9203, 0.2261], ["F", "1a", 0.5023, 0.4469, 0.2078], ["F", "1a", 0.7703, 0.7648, 0.6725], ["F", "1a", 0.8011, 0.2961, 0.5559]], "relaxed_in": "r²SCAN+U (U = 1 eV on V)", "starting_structure": "a calculated one from the Alexandria database"}, "ground_state": {"method": "r²SCAN+U", "program": "dft", "energy_above_hull_meV_per_atom": 103, "magnetic_order": "ferromagnetic", "kind_of_order_is_decided_in_this_method": false}, "notes_on_the_results": {"notes": ["Every transition is moved up by 1.72 eV, which makes the least direct gap 3.80 eV, as in HSE06. The band gap in HSE06 is 3.77 eV, and without phonons nothing is absorbed between the two.", "The transition across r²SCAN+U's least direct gap, at the zone-boundary point k = (0.5, 0, −0.5), is forbidden or nearly so: its Kane energy 2|p|²/m is under 0.01 eV. No transition at that point up to 3.0 eV higher has a mean Kane energy of 1 eV.", "Direct absorption that is under 1 per μm, but can still matter in a thick piece, begins at the least direct gap of 3.80 eV.", "Some polarisation reaches 1 per μm at 5.24 eV, but from 5.31 to 5.71 eV none does, and only at 7.18 eV do they all. The first polarisation lies at 48° from c and the last nearly perpendicular to the bc plane, 66° apart. In between, the strongest absorption falls back to 0.18 per μm, at 5.68 eV.", "Up to 11 eV, the mean ε₂, smoothed by 0.1 eV, has 5 peaks, of which the lowest in energy and the most prominent are 0.15 at 5.9 eV, 2.2 at 8.2 eV, 1.9 at 8.8 eV and 2.4 at 9.7 eV.", "A weaker band lies below the main absorption, and the onset at 1 per μm may be either's.", "The remaining notes are on the crystal's structure and ground state.", "The crystal's relaxation moved far from the starting structure.", "The magnetic order is undecided, since the lowest states are too close to rank with confidence."]}, "run_times": {"this_property": ["HSE06 single point with band energies (9 atoms, 48 k-points, bands at 6 k-points, spin-polarised): 46 s on 16 vCPUs (Intel Xeon).", "r²SCAN+U single point with independent-particle optics (9 atoms, 240 k-points, 120-point k-mesh for the optics, 79 bands, k·p interpolation between the k-points, spin-polarised): 69 s on 16 vCPUs (Intel Xeon).", "r²SCAN+U single point with independent-particle optics (9 atoms, 240 k-points, 1 k-point for the optics, 20 empty bands, spin-polarised): 84 s on 16 vCPUs (Intel Xeon).", "Together these used 53 vCPU-minutes."]}}